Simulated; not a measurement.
{"series": "TiCl4* + AlI2* → AlClI2* + TiCl3*, on the clean faces of conductors", "what_changes": "the face", "about": "These values are gathered from the members' own records, and the series may have further members that aren't given here. A pair of members is compared in the methods that have both. The methods disagree on it if two put it in opposite orders, each by more than any stated margin, and it's otherwise too close to tell if one is within that margin. Signs are counted likewise. A percentage is null where the mean size is within the margin. Agreement between methods doesn't show that they're right.", "quantities": [{"quantity": "the reaction's energy, in eV", "methods_and_checks": ["Plane-wave PAW DFT. rev-vdW-DF2 made the structures and vibrations, from starts that learned potentials proposed, and r²SCAN+rVV10, optB88-vdW and RPBE are single points on those structures. optB88-vdW is close kin to rev-vdW-DF2, so their agreement shows little, and RPBE has no dispersion, so it binds large fragments too weakly. A star marks what is adsorbed. Each fragment is alone in its cell on a clean face, where a film that grows is crowded and rough. Energies are electronic, with no zero-point energy unless they say so. Against 9 binding energies of H, O and small molecules on Ru, Rh and Ir, derived from measurements, the mean absolute error was 0.33 eV (29% of the mean size) in rev-vdW-DF2, 0.49 (43%) in r²SCAN+rVV10, 0.33 (29%) in optB88-vdW and 0.29 (25%) in RPBE. In rev-vdW-DF2, all of them were too strong. RPBE's error is mostly that of NH₃ and two alkanes, which it binds too weakly or not at all. In rev-vdW-DF2, 7 differences between them of over 0.2 eV (0.61 on average) were 25% off, and 100% had the right sign. So rev-vdW-DF2 missed our pass mark (0.2 eV and 25%, with differences under 50% off and 85% right in sign). Trends between faces are barely tested. No measured case had a halogen, a precursor or a large ligand, or was on Mo or a compound. In all 26 whole reactions that were checked against tabulated enthalpies (of metal halides, carbonyls and RuO₄), all four methods put the way from the gaseous precursor to the film too far uphill, by a mean 1.6 to 1.9 eV a molecule (47% to 57% of the mean size). Their spread doesn't show this error, and how it's shared among the steps is unknown."], "members": [{"member": "Al₃Ti(110)", "note": "TiCl3* has a moment in r²SCAN+rVV10 that differs from rev-vdW-DF2's by over 2 μB, so that energy may include the slab's own magnetism.", "rev-vdW-DF2": 0.29, "r²SCAN+rVV10": 0.2, "optB88-vdW": 0.29, "RPBE": 0.22}, {"member": "γ-TiAl(110)", "note": "TiCl3* has a moment, but r²SCAN+rVV10 would make the whole slab a magnet. So that method ran without spin, and its energy includes rev-vdW-DF2's change with spin, of -0.01 eV. TiCl3* has a moment in RPBE that differs from rev-vdW-DF2's by over 2 μB, so that energy may include the slab's own magnetism.", "rev-vdW-DF2": 0.38, "r²SCAN+rVV10": 0.44, "optB88-vdW": 0.38, "RPBE": 0.29}], "agreement": {"margin": 0.05, "all methods but RPBE": {"on_each_member's_sign": {"agree": 2, "disagree": 0}, "on_each_pair's_order": {"agree": 1, "disagree": 0}}, "all methods": {"on_each_member's_sign": {"agree": 2, "disagree": 0}, "on_each_pair's_order": {"agree": 1, "disagree": 0}}, "r²SCAN+rVV10 against rev-vdW-DF2": {"on_each_member's_sign": {"agree": 2, "disagree": 0}, "on_each_pair's_order": {"agree": 1, "disagree": 0}, "mean_difference": -0.015, "mean_absolute_difference_as_percent_of_the_mean_size": 22.4, "mean_absolute_difference_in_changes_between_members_as_percent_of_their_mean_size": 166.7}, "optB88-vdW against rev-vdW-DF2": {"on_each_member's_sign": {"agree": 2, "disagree": 0}, "on_each_pair's_order": {"agree": 1, "disagree": 0}, "mean_difference": 0.0, "mean_absolute_difference_as_percent_of_the_mean_size": 0.0, "mean_absolute_difference_in_changes_between_members_as_percent_of_their_mean_size": 0.0}, "RPBE against rev-vdW-DF2": {"on_each_member's_sign": {"agree": 2, "disagree": 0}, "on_each_pair's_order": {"agree": 1, "disagree": 0}, "mean_difference": -0.08, "mean_absolute_difference_as_percent_of_the_mean_size": 23.9, "mean_absolute_difference_in_changes_between_members_as_percent_of_their_mean_size": 22.2}}}, {"quantity": "the barrier, as the rise from the reactants to the highest of them, the top and the products, in eV", "methods_and_checks": ["Plane-wave PAW DFT. rev-vdW-DF2 made the structures and vibrations, from starts that learned potentials proposed, and r²SCAN+rVV10, optB88-vdW and RPBE are single points on those structures. optB88-vdW is close kin to rev-vdW-DF2, so their agreement shows little, and RPBE has no dispersion, so it binds large fragments too weakly. A star marks what is adsorbed. Each fragment is alone in its cell on a clean face, where a film that grows is crowded and rough. Energies are electronic, with no zero-point energy unless they say so. Against 15 barriers of small molecules on Ru, Rh, Ir and NiAl, derived from measurements (three are those of functionals that match molecular beams, one of them RPBE), the mean absolute error was 0.41 eV (46% of the mean size) in rev-vdW-DF2, 0.50 (55%) in r²SCAN+rVV10, 0.35 (39%) in optB88-vdW and 0.16 (18%) in RPBE. On average rev-vdW-DF2 put the 7 from the gas 0.56 eV (77%) too low, the 5 splittings on the surface 0.29 eV (31%) too low and the 3 recombinations 0.28 eV (22%) too high. In rev-vdW-DF2, 29 differences between them of over 0.2 eV (0.87 on average) were 58% off, and 86% had the right sign. So rev-vdW-DF2 missed our pass mark (0.2 eV and 25%, with differences under 50% off and 85% right in sign). RPBE met it. Trends between faces are barely tested. No measured case had a halogen, a precursor or a large ligand, or was on Mo or a silicide. In all 26 whole reactions that were checked against tabulated enthalpies (of metal halides, carbonyls and RuO₄), all four methods put the way from the gaseous precursor to the film too far uphill, by a mean 1.6 to 1.9 eV a molecule (47% to 57% of the mean size). Their spread doesn't show this error, and how it's shared among the steps is unknown."], "members": [{"member": "Al₃Ti(110)", "note": "TiCl3* has a moment in r²SCAN+rVV10 that differs from rev-vdW-DF2's by over 2 μB, so that energy may include the slab's own magnetism. On a rigid slab the saddle has no imaginary mode, so its lowest one is left out of the rates. The top had the program's warning on its electronic state: unconfirmed state.", "rev-vdW-DF2": 0.45, "r²SCAN+rVV10": 0.39, "optB88-vdW": 0.45, "RPBE": 0.55}, {"member": "γ-TiAl(110)", "note": "Further bonds part past its top. TiCl3* has a moment, but r²SCAN+rVV10 would make the whole slab a magnet. So that method ran without spin, and its energy includes rev-vdW-DF2's change with spin, of -0.01 eV. TiCl3* has a moment in RPBE that differs from rev-vdW-DF2's by over 2 μB, so that energy may include the slab's own magnetism.", "rev-vdW-DF2": 0.46, "r²SCAN+rVV10": 0.52, "optB88-vdW": 0.45, "RPBE": 0.54}], "agreement": {"margin": 0.05, "all methods but RPBE": {"on_each_member's_sign": {"agree": 2, "disagree": 0}, "on_each_pair's_order": {"agree": 0, "disagree": 0, "too_close_to_tell": 1}}, "all methods": {"on_each_member's_sign": {"agree": 2, "disagree": 0}, "on_each_pair's_order": {"agree": 0, "disagree": 0, "too_close_to_tell": 1}}, "r²SCAN+rVV10 against rev-vdW-DF2": {"on_each_member's_sign": {"agree": 2, "disagree": 0}, "on_each_pair's_order": {"agree": 0, "disagree": 0, "too_close_to_tell": 1}, "mean_difference": 0.0, "mean_absolute_difference_as_percent_of_the_mean_size": 13.2, "mean_absolute_difference_in_changes_between_members_as_percent_of_their_mean_size": null}, "optB88-vdW against rev-vdW-DF2": {"on_each_member's_sign": {"agree": 2, "disagree": 0}, "on_each_pair's_order": {"agree": 0, "disagree": 0, "too_close_to_tell": 1}, "mean_difference": -0.005, "mean_absolute_difference_as_percent_of_the_mean_size": 1.1, "mean_absolute_difference_in_changes_between_members_as_percent_of_their_mean_size": null}, "RPBE against rev-vdW-DF2": {"on_each_member's_sign": {"agree": 2, "disagree": 0}, "on_each_pair's_order": {"agree": 0, "disagree": 0, "too_close_to_tell": 1}, "mean_difference": 0.09, "mean_absolute_difference_as_percent_of_the_mean_size": 19.8, "mean_absolute_difference_in_changes_between_members_as_percent_of_their_mean_size": null}}}]}